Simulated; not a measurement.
{"formula": "TiCo2Zn", "space_group": "P4/mmm", "property": "relaxed structure and formation energy", "method": {"name": "r²SCAN", "program": "our DFT code", "known_error": "On magnetic metals in our tests, it missed measured formation enthalpies by 0.08 eV per atom and volumes by 2% on average. Its competing phases and elements may have used any of our builds. Put on one zero, their energies agreed within 0.13 meV per atom in nine of ten, but about one magnetic run in fifty ended in another state."}, "notes": ["A learned potential took the relaxation's first steps, and DFT finished it. No distortion of lower symmetry was looked for, except any that an order of spins or orbitals brings, so the crystal may be unstable against one.", "In our tests the cohesive energies of 22 transition metals missed by 0.4 eV per atom on average, and a compound carries its elements' errors in proportion.", "The states at the Fermi level are averaged over about 0.1 eV.", "The formation energy is relative to ω-Ti (lower in r²SCAN than its usual form), ferromagnetic fcc Co (lower in r²SCAN than its usual form) and hcp Zn.", "r²SCAN puts the magnetic metals Cr, Fe and Co too low in energy beside many of their compounds, so one that has been made can seem unstable, most of all where that element is among its competing phases. In our tests, the formation energies of CoSb, Co₂P, Zr₂Co, HfCo₂, FeGe, FeSi and Cr₃Si lay about 0.1 to 0.2 eV per atom above measured ones, but those of Pt's alloys with Cr or Fe (CrPt₃, FePt, FePt₃ and Fe₃Pt) lay about as far below.", "r²SCAN can give a metal moments that are too large, or that the real one lacks, and can choose the wrong order."], "values": {"formation_energy_eV_per_atom": -0.275, "energy_above_hull_meV_per_atom": 13, "cohesive_energy_eV_per_atom": 4.18, "band_gap_eV": 0.0, "states_at_fermi_level_per_eV_per_atom": 0.27, "unenhanced_sommerfeld_coefficient_mJ_per_K2_per_mol_of_atoms": 0.64, "density_g_per_cm3": 7.73, "volume_Å3_per_atom": 12.41, "magnetic_order": "antiferromagnetic", "kind_of_order_is_decided_in_this_method": true, "net_moment_μB_per_formula_unit": 0.0, "dimensions_of_bonding": 3, "is_polar": false, "nearest_neighbours_Å": {"Co–Zn": 2.53, "Ti–Co": 2.53}, "neighbours": {"Ti": "8 Co at 2.53 Å, 2 Zn at 2.80 Å and 4 Ti at 2.98 Å", "Co": "4 Zn at 2.53 Å, 4 Ti at 2.53 Å and 6 Co (1 at 2.80, 1 at 2.81 and 4 at 2.98 Å)", "Zn": "8 Co at 2.53 Å, 2 Ti at 2.80 Å and 4 Zn at 2.98 Å"}, "lowest_mixture_of_other_formulas": [{"formula": "Ti3Co4Zn", "space_group": "R-3m", "share_of_atoms": 0.667, "formation_energy_eV_per_atom": -0.363, "structure_is_from": "Alexandria"}, {"formula": "Co2Zn3", "space_group": "P4_132", "share_of_atoms": 0.278, "formation_energy_eV_per_atom": -0.069, "structure_is_from": "our own calculations"}, {"formula": "Co", "share_of_atoms": 0.056}], "energy_above_that_mixture_meV_per_atom": -14}, "structure": {"cell": {"a": 2.975, "c": 5.607}, "sites": [["Ti", "1a", 0, 0, 0], ["Co", "2h", 0.5, 0.5, 0.2505], ["Zn", "1b", 0, 0, 0.5]], "relaxed_in": "r²SCAN", "before_relaxation": {"source": "a calculated one from the Open Quantum Materials Database", "space_group": "P4/mmm", "cell": {"a": 2.949, "c": 5.641}, "sites": [["Ti", "1a", 0, 0, 0], ["Co", "2h", 0.5, 0.5, 0.2467], ["Zn", "1b", 0, 0, 0.5]]}}, "repeats": [{"of": "relaxation and ground state", "report": ["VASP relaxed TiCo₂Zn again in r²SCAN, from our DFT code's structure but with its own starting spins, with VASP's own PAW files and energies of the elements. Our DFT code's values are in brackets.", "It has space group P4/mmm, with a = 2.976 Å (2.975 Å), c = 5.613 Å (5.607 Å), and no atom shifted by more than 0.003 Å within the cell.", "Formation energy: −0.275 eV per atom (−0.275).", "Volume: 12.42 Å³ per atom (12.41).", "Gap: 0.00 eV (0.00).", "Net moment: 0.00 μB per formula unit (0.00).", "Largest site moment: 1.23 μB (1.21).", "Magnetism: antiferromagnetic, with no net moment. Spins are opposed in all of the Co–Co pairs at 2.81 Å and in none at 2.98 Å. The spins form alternating (001) layers, 2.8 Å apart. The moments within atomic spheres, whose radii are about 0.4 of each atom's shortest bond and so grow with it, are Co ±1.23 μB.", "This is the lowest state found from 16 collinear starts. On the structure relaxed from parallel spins, rougher runs with fewer k-points give the states these energies in meV per Co, by the share of pairs that are opposed: this order (all of Co–Co at 2.76 Å, all at 2.79 Å and none at 2.96 Å), −102; all of Co–Ti at 2.52 Å, all of Co–Co at 2.76 Å, none at 2.79 Å and none at 2.96 Å (0.4 μB on Ti), −82; all of Co–Co at 2.76 Å, none at 2.79 Å and half at 2.96 Å, −51; parallel (0.3 μB on Ti and 0.7 μB on Co), 0. With each relaxed and with the full k-points, this state lies 105 meV per Co below parallel spins. The list leaves out further states, from −36 up."], "run_times": {"this_calculation": ["The learned potential PET-OMat, finite-difference Hessian to precondition DFT's relaxation, 7 runs: from 7 s to 14 s (both of those: 4 atoms) on 4 vCPUs, summing to 67 s."]}}], "notes_on_the_results": {"notes": ["The hull is built from a list of measured and predicted phases of these elements, in the same method. Most of those were relaxed by a learned potential and then loosely by DFT, which in a few left the potential's cell as it was. Where a further search of such a phase's structure and magnetic order ended lower and lowers the hull, that result counts.", "The crystal lies 13 meV per atom above another structure of this formula, one from the Materials Project in space group Fm-3m. That structure has a formation energy of −0.288 eV per atom and 12.2 Å³ per atom, and is listed with 4 atoms in its primitive cell.", "Its electrons could fill whole bands, but these overlap the next by at least 1.66 eV."]}, "run_times": {"relaxation_and_ground_state": ["The learned potential PET-OMat, first guess at the structure, which DFT may not use (4 atoms): 9 s on 4 vCPUs (AMD EPYC).", "Our DFT code, r²SCAN single point (4 atoms, 192 k-points, spin-polarised): 23 s on 4 vCPUs (Intel Xeon).", "Our DFT code, r²SCAN relaxation, 3 runs (4 atoms, 810 k-points, spin-polarised): from 21 s to 38 s (both of those: 6 steps) on 4 vCPUs (Intel Xeon), summing to 90 s.", "Our DFT code, r²SCAN relaxation, 4 runs (spin-polarised, 5 steps): from 12 s (4 atoms, 4,096 k-points) to 24 s (8 atoms, 400 k-points) on 16 vCPUs, summing to 69 s.", "Our DFT code, r²SCAN single point, 17 runs: from 7 s (4 atoms, 192 k-points, spin-polarised) to 28 s (8 atoms, 512 k-points, spin-polarised, light settings) on 4 vCPUs (Intel Xeon), summing to 4.3 min.", "Our DFT code, r²SCAN single point, 2 runs (8 atoms, spin-polarised, light settings): 5 s (500 k-points) and 14 s (512 k-points) on 16 vCPUs.", "Our DFT code, r²SCAN single point with band energies (4 atoms, 4,096 k-points, bands at 364 k-points, spin-polarised): 35 s on 16 vCPUs (Intel Xeon).", "Together these used 58 vCPU-minutes."]}}